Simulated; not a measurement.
{"formula": "CsSrSmBr6", "space_group": "P-31c", "property": "band gap", "method": {"name": "HSE06, without phonons or spin–orbit coupling", "program": "our DFT code"}, "notes": ["HSE06's band edges were sought on its k-mesh, at points where the ground state's bands lie at or near their edges, and where its own levels pointed to a narrower gap. So a place that symmetry doesn't fix is usually taken from those bands, and is only rough.", "Real 4f levels can lie within the gap, and absorb light below it.", "Coordinates of k are in the reciprocal axes of the conventional cell.", "The remaining notes are on the crystal's structure and ground state.", "Sm is calculated as trivalent, with its 4f electrons held in the core, so their moment and levels are left out. Its PAW file is pslibrary's, regenerated with an added f projector that was set by agreement with VASP.", "Sm's empty 4f level may really lie below the conduction band, and narrow the gap."], "values": {"band_gap_eV": 5.79, "gap_type": "indirect, but nearly direct", "valence_top_at": "near k = (0.3, 0, 0)", "conduction_bottom_at": "near k = (0.24, 0.24, 0.22)", "least_direct_gap_eV": 5.81, "least_direct_gap_at": "near k = (0.2, 0.2, 0)"}, "structure": {"cell": {"a": 7.762, "c": 14.48}, "sites": [["Cs", "2b", 0, 0, 0], ["Sr", "2c", "1/3", "2/3", 0.25], ["Sm", "2d", "2/3", "1/3", 0.25], ["Br", "12i", 0.017, 0.3942, 0.6332]], "relaxed_in": "r²SCAN+rVV10", "starting_structure": "a calculated one from the Alexandria database"}, "ground_state": {"method": "r²SCAN+rVV10", "program": "our DFT code", "energy_above_hull_meV_per_atom": 63, "band_gap_eV": 5.03, "magnetic_order_without_4f_moments": "none"}, "notes_on_the_results": {"notes": ["At their nearest, the two edges' k-points lie 0.23 Å⁻¹ apart."], "on_the_method": {"known_error": "In our tests on ten ionic halides to which it gave 4 to 6 eV, HSE06 was 1.1 to 2.6 eV narrower than the measured band gap."}}, "run_times": {"this_property": ["Our DFT code, HSE06 single point with band energies (18 atoms, 12 k-points, bands at 5 k-points): 5.5 min on 16 vCPUs (Intel Xeon)."]}}